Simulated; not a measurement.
{"formula": "C17H13ClCuN2O6", "space_group": "P-1", "property": "Bader charges", "method": {"name": "r²SCAN+rVV10, with Bader's analysis of the density", "program": "our DFT code", "known_error": "In our tests on over 100 crystals, our DFT code's and VASP's mean charges of an element differed by 0.01 e in the median, and by about 0.3 e at most, in perchlorates, where our DFT code's match a calculation with all the electrons."}, "notes": ["Sites are numbered by element in the order of the structure's list, and are given only where an element's atoms differ by 0.05 e or more.", "A Bader charge is not an oxidation state: in a salt it's usually smaller, and in an alloy it also counts how the atoms share the space.", "Our own script averages the atoms' charges, and gives any maximum of the density on a bond between two like atoms of a non-metal or metalloid to those atoms.", "The remaining notes are on the crystal's structure and ground state.", "Without a U, the gap in r²SCAN+rVV10 of a compound with moments on an open d shell can be several times too narrow.", "r²SCAN+rVV10 can choose the wrong magnetic order, or give one to a crystal that really has none."], "caution": "The crystal's structure or ground state is in some doubt; see the notes after the results.", "structure": {"cell": {"a": 8.18, "b": 9.225, "c": 11.754, "alpha": 79.18, "beta": 68.53, "gamma": 81.22}, "sites": [["N", "2i", 0.124, 0.0615, 0.2595], ["N", "2i", 0.1402, 0.086, 0.7051], ["H", "2i", 0.0111, 0.2696, 0.0273], ["H", "2i", 0.105, 0.4507, 0.3731], ["H", "2i", 0.0905, 0.4547, 0.7214], ["H", "2i", 0.1769, 0.8689, 0.9603], ["H", "2i", 0.2722, 0.3952, 0.0082], ["H", "2i", 0.2896, 0.2554, 0.6004], ["H", "2i", 0.328, 0.082, 0.315], ["H", "2i", 0.3629, 0.4613, 0.7685], ["H", "2i", 0.4395, 0.2959, 0.1477], ["H", "2i", 0.418, 0.0272, 0.9149], ["H", "2i", 0.4495, 0.8823, 0.537], ["H", "2i", 0.4841, 0.22, 0.7274], ["H", "2i", 0.4571, 0.3273, 0.3286], ["Cu", "2i", 0.0209, 0.8957, 0.3885], ["C", "2i", 0.0338, 0.3532, 0.4241], ["C", "2i", 0.037, 0.1092, 0.1798], ["C", "2i", 0.0852, 0.2307, 0.0887], ["C", "2i", 0.1081, 0.9777, 0.8029], ["C", "2i", 0.1221, 0.6603, 0.5978], ["C", "2i", 0.1735, 0.5454, 0.6795], ["C", "2i", 0.2055, 0.9545, 0.8809], ["C", "2i", 0.2222, 0.7864, 0.5448], ["C", "2i", 0.2301, 0.3003, 0.0778], ["C", "2i", 0.2646, 0.127, 0.2479], ["C", "2i", 0.2708, 0.1708, 0.6802], ["C", "2i", 0.3235, 0.2458, 0.1568], ["C", "2i", 0.3224, 0.549, 0.7065], ["C", "2i", 0.3408, 0.043, 0.8552], ["C", "2i", 0.3735, 0.7872, 0.576], ["C", "2i", 0.3763, 0.1516, 0.7523], ["C", "2i", 0.4231, 0.6707, 0.6525], ["O", "2i", 0.0993, 0.2663, 0.4951], ["O", "2i", 0.1366, 0.6718, 0.1194], ["O", "2i", 0.179, 0.8995, 0.4737], ["O", "2i", 0.2173, 0.6875, 0.2909], ["O", "2i", 0.3525, 0.8294, 0.0969], ["O", "2i", 0.4176, 0.5688, 0.1256], ["Cl", "2i", 0.282, 0.6892, 0.1571]], "relaxed_in": "r²SCAN+rVV10", "starting_structure": "a measured one from the Crystallography Open Database"}, "values": {"mean_charges_e": {"N": -1.32, "H": 0.1, "Cu": 1.2, "C": 0.2, "O": -1.1, "Cl": 3.3}, "charges_of_unlike_sites_e": {"H1": 0.11, "H2": 0.11, "H3": 0.09, "H4": 0.12, "H5": 0.12, "H6": 0.12, "H7": 0.11, "H8": 0.07, "H9": 0.1, "H10": 0.12, "H11": 0.04, "H12": 0.11, "H13": 0.06, "C1": 0.84, "C2": 0.52, "C3": -0.01, "C4": 0.51, "C5": -0.02, "C6": -0.06, "C7": -0.01, "C8": 0.74, "C9": 0.0, "C10": 0.53, "C11": 0.53, "C12": 0.0, "C13": -0.01, "C14": -0.02, "C15": -0.04, "C16": -0.02, "C17": -0.05, "O1": -1.18, "O2": -1.06, "O3": -1.2, "O4": -1.05, "O5": -1.06, "O6": -1.06}, "mean_basin_volumes_Å3": {"N": 12.0, "H": 6.1, "Cu": 10.0, "C": 10.4, "O": 16.0, "Cl": 5.4}}, "ground_state": {"method": "r²SCAN+rVV10", "program": "our DFT code", "energy_above_hull_meV_per_atom": 442, "magnetic_order": "ferromagnetic", "kind_of_order_is_decided_in_this_method": false}, "notes_on_the_results": {"notes": ["The basins leave out 3% of the cell, where the density is under 0.001 electrons per bohr³.", "The remaining notes are on the crystal's structure and ground state.", "Its volume ends 7% smaller than in the measured structure from which it began. The calculation leaves out thermal and zero-point expansion.", "The magnetic order is undecided, since the lowest states are too close to rank with confidence."]}, "run_times": {"this_property": ["Our DFT code, r²SCAN+rVV10 single point with Bader charges (80 atoms, 60 k-points, spin-polarised): 3.6 min on 16 vCPUs (Intel Xeon)."]}}